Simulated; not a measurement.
{"film": "amorphous In–Ga oxide (In:Ga = 1:1)", "defect": "one N in place of an O", "series": "N atoms in place of O in amorphous In–Ga oxide (In:Ga = 1:1), from site to site", "method": "Plane-wave PAW DFT in our DFT code, at the one k-point (¼, ¼, ¼) and at the film's own fixed lattice. r²SCAN found the structures, with the middle of a smooth cutoff at 330 eV in the searches and then at 540 eV. HSE06, DD-PBE0 and HISS are single points at those structures, at 510 eV. DD-PBE0 has 1/ε∞ = 0.275 of exact exchange, by the film's calculated ε∞, and HISS is a double range-separated hybrid. An even number of electrons was relaxed without spin, and then tested for a lower magnetic state in r²SCAN, but not in the hybrids. \"HSE06, relaxed\" is no single point, but has each structure converged again in HSE06. At each charge DFT relaxed starting structures about the site. Where a first round of those gave a form of the wanted sort, with an even number of electrons, a learned potential proposed more. The lowest form of that sort was taken, which needn't be the lowest in the cell. Where hops were searched, it then settled, step by step, into any lower minimum that it reaches with its charge kept, either over less than 0.2 eV or, if that minimum is no hop away, by a way no higher than its lowest hop. The film wasn't annealed about it. At −1 it's the ion N³⁻ at the chosen O's site, or within 2.5 Å of it. At 0 that N has one hole, and at +1 it's bonded to a neighbouring O, wherever the two then lie. A lone N with two holes, or one that is bonded to several O, wasn't searched. A single hole counts as trapped if two atoms have at least 0.45 of its spin in r²SCAN, by Hirshfeld's moments. r²SCAN tends to spread a hole, and to distort the film too little about it. It may find none where a hybrid would, and the hybrids' single points may bind one too weakly. That, or a missed form, would make the correlation energy U too low. A formation energy has the Fermi level at the same method's conduction edge, counts N from ½N₂ and O from ½O₂ at rest, and has Kumagai and Oba's correction for a charge's images. A level (q/q′) is the Fermi level at which those charges' lowest forms tie. Unless they say otherwise, levels are counted from the same method's conduction edge in the perfect cell, with its atoms at rest, so a positive one is in the band. The valence edge is that cell's highest filled level, and a level under it means that the holes would rather be in the band. Two charges' forms may lie at different places, and what is calculated from both then includes the energy of that move. The edges are from a 2×2×2 mesh through Γ. Electrons that spread over more than a quarter of the atoms are the band's, and give no value. Atoms' charges and spins, lengths and harmonic wavenumbers are r²SCAN's, the last with all but the defect's own atoms held. A free energy adds the ideal gases, those atoms' modes and an O₂'s spin states, less the chosen O's three modes for each O of the film that those atoms include or replace, and no other change in the film's vibrations or edges. To see whether the glass itself had relaxed, each of r²SCAN's forms was undone and relaxed, which can miss a gain. A form one hop away wasn't, and may include one. It's the end of a hop that was recorded, and others may end lower. In, Ga and Zn count as bonded to O, F or N within 2.65, 2.35 and 2.5 Å, and to Cl within 0.35 more. Two anions are bonded within 2.1 Å, or 2.3 with Cl. A metal's count of O leaves out an added O₂. Its bond to O is broken or made if it passes that length by 0.15 Å on both sides. Coordinates are in Å from the middle of the defect's anions, or from the O that has most of a lone hole, as are a form's distances to the chosen site and to other forms. The film's change leaves out any atom that is added or taken out, with its bonds.", "film's_making": "The film is modelled by 8 cubic, periodic and stoichiometric cells of 180 atoms, with no surface and no hydrogen of their own. A learned potential cooled each from a melt, at 10 K/ps from 1,900 to 700 K, at no pressure. r²SCAN relaxed the cells to zero pressure, though a cube keeps a shear stress of about 1 GPa, and aged them: it put a vacancy (neutral, and +2) or a proton at each O, or a hydride beside each metal atom, relaxed, undid that and relaxed again, and kept any form that was over 0.04 eV lower with no O–O or metal–metal bond. A wider search can still find lower ones. A sputtered or ALD film isn't made so, and its structure may differ.", "known_errors": "At 30 sites of ten such defects in three compositions, r²SCAN's search was repeated with up to twice the starts and other random shakes. Of their 55 forms, 51 kept their energy within 0.05 eV. The other four differed by 0.3 to 0.5 eV (20 to 35% of r²SCAN's mean gap), two each way, so a search can miss a lower form. In cells four times as large, relaxed again in r²SCAN at the lower cutoff and with no new search, 55 formation energies moved by 0.13 eV, and 39 levels by 0.12 (root mean squares; both about 9% of that gap). Those of charged added O, of two holes and of two trapped electrons moved by up to 0.5. At the same structures, 16 r²SCAN levels differed in VASP by 0.04 eV, and 47 formation energies by 0.08 (root mean squares; 3 and 6% of that gap). From each method's conduction edge, 27 two-electron levels of added O, and of N, F or Cl in an O's place, lay on average 0.60 eV higher in r²SCAN than in the RPA with G₀W₀'s edge, and 0.42 higher in HSE06 (20 and 14% of G₀W₀'s gap). DD-PBE0's and HISS's differed from the RPA's by 2 and 4% of it (root mean squares).", "lab_check": "No energy or level of this defect in an amorphous film was compared with a measurement, so those and their trends with composition are unchecked. In crystals, the enthalpies of making Zn₃N₂, GaN and InN from their metals' oxides and N₂, with O₂ given off, were compared with measured ones, at 298 K and with r²SCAN's harmonic modes. HSE06's were 8% too low (0.39 eV for each N; a root mean square), which misses our bar of 0.2 eV, DD-PBE0's 8%, r²SCAN's 6% and HISS's 3%. HSE06's changes between metals were off by 22% of the measured changes, within our bar of 50%. In crystalline ZnO, the (0/−1) level's depth under the conduction edge was compared with a measured optical threshold. HSE06's was 45% too shallow (0.95 eV), which misses our bar of 0.3 eV, r²SCAN's 72%, DD-PBE0's 30% and HISS's 27%, though a threshold can overstate a level's depth. There HSE06 puts most of the neutral form's hole on N, as is observed. The level's change between oxides is unchecked. HSE06's gap of amorphous InGaZnO₄ is 21% under measured ones, and DD-PBE0's and HISS's are 8 to 9% over.", "cell": {"atoms": "In36 Ga36 O108", "side_Å": 13.16, "film's_density_g/cm³": 6.02}, "site": "cell 8, site 73 (In2Ga), an O that was chosen at random, apart from its cell's others", "that_O_in_the_perfect_film": {"its_metals_(and_how_many_O_each_has)": "Ga at 1.83 Å (4 O), In at 2.11 Å (5 O), In at 2.16 Å (6 O)", "Bader_charge_e": -1.28, "electron's_potential_energy_over_the_mean_at_O_eV": -0.16, "atoms_within_3.5_Å_of_it_xyz": "O 0.00 0.00 0.00; Ga 0.37 -0.23 1.77; In 1.20 -1.13 -1.33; In -2.04 -0.36 -0.62; O -0.98 -1.35 -2.23; O -2.68 0.56 1.14; O 1.37 -2.63 0.20; O 2.24 -0.24 2.06; O -0.55 0.84 2.96; O -1.85 -2.53 0.17; O -1.97 1.63 -1.94; O 0.08 -1.74 2.77; O 3.01 -0.02 -1.41; O 2.39 2.33 0.42; O -0.22 3.31 0.84"}, "cell's_gap_eV": {"r²SCAN": 1.48, "HSE06": 2.55, "DD-PBE0": 3.5, "HISS": 3.57, "HSE06, relaxed": 2.63}, "calculated_static_permittivity_in_the_correction": 12.9, "charges": [{"charge": "+1", "starting_structures": "33", "it_is": "N bonded to an O", "bonds": ["O–N at 1.552 Å"], "its_anions": [{"atom": "O", "its_metals_(and_how_many_O_each_has)": "In at 2.23 Å (6 O), In at 2.48 Å (5 O), In at 2.53 Å (5 O)", "Bader_charge_e": -0.89}, {"atom": "N", "its_metals_(and_how_many_O_each_has)": "Ga at 1.88 Å (3 O), In at 2.23 Å (5 O), In at 2.23 Å (5 O)", "Bader_charge_e": -0.93}], "from_the_chosen_site_Å": 1.22, "film's_change": {"furthest_move": "In by 1.05 Å", "move_over_0.5_Å": "2 In, 2 O and 1 Ga", "bonds_broken": "1 In–O and 2 Ga–O", "bonds_made": "2 In–O"}, "atoms_within_3.5_Å_xyz": "O 0.34 -0.70 0.03; N -0.34 0.70 -0.03; Ga -0.20 1.04 1.81; In 0.54 0.68 -2.09; In 2.46 -0.28 0.59; In -2.50 0.64 -0.58; O -2.34 -1.50 0.14; O -1.50 -0.21 -2.34; In -0.97 -2.11 1.60; O -0.49 -0.50 2.79; O 2.34 1.20 -1.19; O 1.68 1.05 2.16; O 1.35 -1.04 -2.92; In -1.78 -2.35 -1.81", "its_own_atoms'_wavenumbers_cm⁻¹": [726, 700, 490, 379, 304, 212], "highest_filled_Kohn–Sham_level,_where_it's_over_the_valence_edge_and_lies_at_the_defect,_from_the_conduction_edge_eV": {"HSE06": -2.31, "DD-PBE0": -3.24, "HISS": -3.22, "HSE06, relaxed": -2.24}, "formation_energy_eV": {"r²SCAN": 5.37, "HSE06": 5.43, "DD-PBE0": 5.85, "HISS": 5.97, "HSE06, relaxed": 5.46}, "of_which_the_images'_correction_in_r²SCAN_eV": 0.11, "to_add_for_a_free_energy_eV": {"against": "1 bar of N₂ and 0.2 bar of O₂", "100 °C": -0.08}}, {"charge": "0", "starting_structures": "6, of which 1 shared their charge with a band, or had no bond to hold it", "its_anions": [{"atom": "N", "its_metals_(and_how_many_O_each_has)": "Ga at 1.88 Å (3 O), In at 2.13 Å (4 O), In at 2.19 Å (5 O)", "Bader_charge_e": -1.11, "spin": 0.78}], "atoms_with_at_least_0.1_of_the_hole's_spin": [{"atom": "N", "its_metals_(and_how_many_O_each_has)": "Ga at 1.88 Å (3 O), In at 2.13 Å (4 O), In at 2.19 Å (5 O)", "Bader_charge_e": -1.11, "spin": 0.78, "is_the_defect's_own_atom": true}], "from_the_chosen_site_Å": 0.02, "film's_change": {"furthest_move": "O by 0.14 Å"}, "atoms_within_3.5_Å_xyz": "N 0.00 0.00 0.00; Ga 0.39 -0.21 1.83; In 1.24 -1.06 -1.38; In -2.07 -0.34 -0.62; O -1.04 -1.36 -2.24; O 1.31 -2.49 0.23; O -2.73 0.59 1.15; O -1.86 -2.53 0.18; O 2.26 -0.25 2.19; O -0.56 0.86 3.00; O -1.99 1.65 -1.94; O 0.06 -1.72 2.81; O 2.38 2.27 0.43; O -0.23 3.22 0.82; O 3.09 0.00 -1.48", "formation_energy_eV": {"r²SCAN": 4.54, "HSE06": 4.59, "DD-PBE0": 4.59, "HISS": 4.65, "HSE06, relaxed": 4.58}}, {"charge": "−1", "starting_structures": "23", "it_is": "a nitride ion", "its_anions": [{"atom": "N", "its_metals_(and_how_many_O_each_has)": "Ga at 1.84 Å (3 O), In at 2.07 Å (4 O), In at 2.12 Å (5 O)", "Bader_charge_e": -1.5}], "from_the_chosen_site_Å": 0.14, "film's_change": {"furthest_move": "O by 0.14 Å"}, "atoms_within_3.5_Å_xyz": "N 0.00 0.00 0.00; Ga 0.33 -0.32 1.78; In 1.17 -1.21 -1.21; In -2.00 -0.44 -0.54; O -1.12 -1.51 -2.21; O -2.77 0.50 1.21; O 2.22 -0.37 2.21; O -0.57 0.74 3.03; O 1.39 -2.87 0.29; O -2.03 1.57 -1.92; O -1.89 -2.69 0.26; O 2.39 2.24 0.51; O 3.08 -0.14 -1.36; O 0.05 -1.82 2.85; O -0.25 3.27 0.93", "its_own_atoms'_wavenumbers_cm⁻¹": [709, 585, 345], "highest_filled_Kohn–Sham_level,_where_it's_over_the_valence_edge_and_lies_at_the_defect,_from_the_conduction_edge_eV": {"r²SCAN": -0.69, "HSE06": -1.52, "DD-PBE0": -2.42, "HISS": -2.3, "HSE06, relaxed": -1.57}, "formation_energy_eV": {"r²SCAN": 4.06, "HSE06": 3.86, "DD-PBE0": 3.48, "HISS": 3.67, "HSE06, relaxed": 3.81}, "of_which_the_images'_correction_in_r²SCAN_eV": 0.11, "to_add_for_a_free_energy_eV": {"against": "1 bar of N₂ and 0.2 bar of O₂", "100 °C": -0.06}}], "between_the_charges'_forms_in_r²SCAN_Å": {"+1 and 0": 1.2, "+1 and −1": 1.3, "0 and −1": 0.1}, "levels_from_the_conduction_edge_eV": {"(+1/−1)": {"r²SCAN": -0.65, "HSE06": -0.79, "DD-PBE0": -1.18, "HISS": -1.15, "HSE06, relaxed": -0.82}, "(+1/0)": {"r²SCAN": -0.83, "HSE06": -0.84, "DD-PBE0": -1.26, "HISS": -1.31, "HSE06, relaxed": -0.87}, "(0/−1)": {"r²SCAN": -0.48, "HSE06": -0.73, "DD-PBE0": -1.11, "HISS": -0.99, "HSE06, relaxed": -0.77}}, "those_levels_over_the_valence_edge_eV": {"(+1/−1)": {"r²SCAN": 0.82, "HSE06": 1.77, "DD-PBE0": 2.32, "HISS": 2.42, "HSE06, relaxed": 1.81}, "(+1/0)": {"r²SCAN": 0.65, "HSE06": 1.71, "DD-PBE0": 2.24, "HISS": 2.25, "HSE06, relaxed": 1.76}, "(0/−1)": {"r²SCAN": 1.0, "HSE06": 1.82, "DD-PBE0": 2.4, "HISS": 2.58, "HSE06, relaxed": 1.86}}, "correlation_energy_U,_the_second_electron's_level_less_the_first's_eV": {"r²SCAN": 0.35, "HSE06": 0.11, "DD-PBE0": 0.16, "HISS": 0.33, "HSE06, relaxed": 0.1}, "stablest_of_these_charges_at_the_conduction_edge,_before_any_hop": {"r²SCAN": "−1", "HSE06": "−1", "DD-PBE0": "−1", "HISS": "−1", "HSE06, relaxed": "−1"}, "those_methods_agree_on_it": true, "formation_energy_of_this_site's_bare_vacancy,_before_any_settling_elsewhere,_by_charge_eV": {"+2": {"r²SCAN": 4.54, "HSE06": 4.72, "DD-PBE0": 5.58, "HISS": 5.98, "HSE06, relaxed": 4.8}, "0": {"r²SCAN": 4.1, "HSE06": 3.93, "DD-PBE0": 3.99, "HISS": 4.42, "HSE06, relaxed": 3.93}}, "energy_of_filling_it_from_½N₂,_with_electrons_at_the_conduction_edge_eV": {"from charge 0 to −1": {"r²SCAN": -0.04, "HSE06": -0.07, "DD-PBE0": -0.5, "HISS": -0.75, "HSE06, relaxed": -0.12}, "from charge +2 to −1": {"r²SCAN": -0.47, "HSE06": -0.86, "DD-PBE0": -2.1, "HISS": -2.31, "HSE06, relaxed": -0.98}}, "note_on_the_runs": "A run of rough relaxations has up to four, with the time of all and the steps of the longest.", "run_times": ["rough r²SCAN relaxations of a search, in our DFT code, 31 runs (180 atoms): 80 to 2,394 s each on 4 vCPUs (AMD EPYC, Intel Xeon).", "relaxations with a learned potential, and not DFT, 2 runs (180 atoms): 7 s each on one shared H100.", "r²SCAN relaxation and single point, in our DFT code, 3 runs (180 atoms): 228 to 320 s each on 8 vCPUs (AMD EPYC).", "single points in HSE06, DD-PBE0, HISS, with the search for lower states, in our DFT code, 3 runs (180 atoms): 48 to 103 s each on one H100.", "HSE06 relaxation and single point, in our DFT code, 3 runs (180 atoms): 24 to 50 s each on one H100.", "r²SCAN force constants by finite differences, in our DFT code, 3 runs (180 atoms): 312 to 473 s each on 8 vCPUs (AMD EPYC, Intel Xeon).", "the molecule N₂ in each method, with its modes, in our DFT code (2 atoms): 189 s on 8 vCPUs (AMD EPYC).", "the molecule O₂ in each method, in our DFT code (2 atoms): 256 s on 8 vCPUs (AMD EPYC).", "rough r²SCAN relaxations of a search, in our DFT code (180 atoms): 45 s on 8 vCPUs (AMD EPYC).", "r²SCAN relaxation and single point, in our DFT code (180 atoms): 12 s on one H200.", "single points in HSE06, DD-PBE0, HISS, with the search for lower states, in our DFT code (180 atoms): 46 s on one H200.", "HSE06 relaxation and single point, in our DFT code (180 atoms): 25 s on one H200.", "single points in r²SCAN, HSE06, DD-PBE0, HISS, with the search for lower states, in our DFT code (180 atoms): 130 s on one H200.", "single points in HSE06, with the search for lower states, in our DFT code (180 atoms): 44 s on one H200."]}